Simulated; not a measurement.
{"fragment": "MoF6", "formula": "MoF6", "covered_by": "CO*, 12 in the cell, or 10.7 a nm²", "face": "Mo(110)", "about": "Part of a network of reactions for the thermal atomic layer deposition of Mo on itself. The slab was cut from the crystal at rev-vdW-DF2's lattice (a = 3.149 Å), and is 6.7 Å thick, with its lowest 50% of atoms held. In rev-vdW-DF2's tests of this slab with Cl, CO and an adatom, a finer k-mesh than the energies' moved an energy of adsorption by up to 0.03 eV (1.5%), a wider cell (where the site was the same) by 0.02 eV (0.8%), and more held layers by 0.02 eV (0.9%), where the percentages are of those energies' mean size. ", "method": "Plane-wave PAW DFT in our DFT code. rev-vdW-DF2 made the structures and vibrations, from starts that learned potentials proposed, and r²SCAN+rVV10, optB88-vdW and RPBE are single points on those structures. optB88-vdW is close kin to rev-vdW-DF2, so their agreement shows little. RPBE has no dispersion, so it binds large fragments too weakly, to the slab and to each other. A star marks what is adsorbed. Energies are electronic, with no zero-point energy unless they say so. PET-MAD ran with D3 dispersion. The slab is Mo64, with its lowest 32 atoms held, in a cell of 1.12 nm² by 27.5 Å, with a dipole correction. Its k-mesh is 2×2 shifted for structures and 3×3 for energies, which are extrapolated from a Gaussian smearing of 0.2 eV. Each energy had a search for lower electronic states. rev-vdW-DF2's also tested for a magnet, and the other methods have spin only where it found one. In a bond or a structure the slab's atoms are marked (s) and the layer's (l), and z is from the slab's highest atom under the layer alone. Atoms count as bonded within 1.22 times the sum of their covalent radii plus 0.1 Å, and hollows of different stacking aren't told apart. Wavenumbers are with the slab held still, so by the reduced mass the stretch of a bond to one of its atoms is too low, by up to about half where that atom is much the lighter. The layer is held still too, so the stretch of a heavy atom's bond to one of its light atoms can be several times too low. The layer's copies are spectators, and whatever the equation names is added to them. Every structure has that same count, which stay whole on the slab but are arranged anew, and its energy is taken against the layer alone, as its own search arranged it, which needn't be the lowest way. What is added can squeeze the spectators into the rest of a small cell, which can cost more than on a wide face at this coverage. Only a metal atom that is added, bare or in a complex, may bond to spectators, and not if one of its ligands is their like. Any other bond to one counts as another species, and so as another step. Whether such a layer would form, or last at a process's temperature, isn't tested here.", "the_layer_alone_in_rev-vdW-DF2": {"copies_by_their_bonds": {"C to 1 Mo": 8, "C to 3 Mo": 4}}, "known_errors": ["Against 9 binding energies of H, O and small molecules on Ru, Rh and Ir, derived from measurements, the mean absolute error was 0.33 eV (29% of the mean size) in rev-vdW-DF2, 0.49 (43%) in r²SCAN+rVV10, 0.33 (29%) in optB88-vdW and 0.29 (25%) in RPBE. In rev-vdW-DF2, all of them were too strong. RPBE's error is mostly that of NH₃ and two alkanes, which it binds too weakly or not at all. In rev-vdW-DF2, 7 differences between them of over 0.2 eV (0.61 on average) were 25% off, and 100% had the right sign. So rev-vdW-DF2 missed our pass mark (0.2 eV and 25%, with differences under 50% off and 85% right in sign). Trends between faces are barely tested. No measured case had a halogen, a precursor or a large ligand, or was on Mo or a compound.", "In all 26 whole reactions that were checked against tabulated enthalpies (of metal halides, carbonyls and RuO₄), all four methods put the way from the gaseous precursor to the film too far uphill, by a mean 1.6 to 1.9 eV a molecule (47% to 57% of the mean size). Their spread doesn't show this error, and how it's shared among the steps is unknown.", "That check is of clean faces. Among spectators only two values were checked, water's binding among O on Ru and CO's barrier to burning among O on Rh (with 0.44 of a layer, against the measured 0.5), and the mean absolute error was 0.18 eV (20% of the mean size) in rev-vdW-DF2, 0.33 (37%) in r²SCAN+rVV10, 0.18 (21%) in optB88-vdW and 0.27 (30%) in RPBE. These are too few for a pass.", "A lower arrangement may exist. A fragment that is no step's reactant has seldom had such a start.", "Of 161 random states and tops on covered faces, a search twice as long from another seed found one lower by over 0.1 eV for 29 (18%), by 1.12 eV at most, and only a higher one for 25. It found one for 1 of the 2 that had none.", "In 14 random cases with no spin in the narrower cells, VASP's r²SCAN+rVV10 gave the saddles' heights over their two ends within 0.008 eV of this program's on average (1.0% of their mean size), and 0.04 eV at worst."], "search": "The learned potential PET-MAD relaxed 56 starts, and then 32 changes to the lowest. The starts brought the free molecule down onto the layer or into a hole in it, or took its poses from the clean face, so a lower form may lie behind a barrier. Some were set aside, as it broke up (3 starts). Another learned potential relaxed the lowest again. DFT relaxed 5 of the proposed structures.", "reaction": "MoF6(g) → MoF6*", "its_energy_eV": {"covered": {"rev-vdW-DF2": -0.21, "r²SCAN+rVV10": -1.03, "optB88-vdW": -0.38, "RPBE": 2.1, "range": "3.13 eV, 337% of their mean size (0.82 eV without RPBE)", "signs": "differ, but only by RPBE's"}, "clean": {"rev-vdW-DF2": -2.59, "r²SCAN+rVV10": -3.37, "optB88-vdW": -2.81, "RPBE": -1.46}}, "rise_from_the_clean_face_eV": {"rev-vdW-DF2": 2.39, "r²SCAN+rVV10": 2.34, "optB88-vdW": 2.43, "RPBE": 3.57, "range": "1.23 eV, 46% of their mean size (0.09 eV without RPBE)", "signs": "agree"}, "in_rev-vdW-DF2": {"bonded": "F to 1 Mo (×3)", "bonded_on_the_clean_face": "Mo to 2 Mo; F to 1 Mo (×4)", "bonds_to_the_slab_Å": {"F3–Mo(s)": [2.11], "F5–Mo(s)": [2.17], "F7–Mo(s)": [2.12]}, "own_bonds_Å": {"Mo1–F2": 1.84, "Mo1–F3": 2.02, "Mo1–F4": 1.84, "Mo1–F5": 2.03, "Mo1–F6": 1.83, "Mo1–F7": 2.02}, "bader_charge_e": -0.93, "bader_charges_e": {"Mo1": 2.68, "F2": -0.52, "F3": -0.69, "F4": -0.52, "F5": -0.68, "F6": -0.51, "F7": -0.68}, "work_function_eV": {"the_layer_alone": 6.63, "with_it": 6.72}, "moment_of_the_cell_μB": 1.17, "wavenumbers_cm-1": "45 53 69 108 112 143 144 149 194 245 255 265 276 308 320 368 420 452 647 652 700", "to_the_nearest_spectators_Å": ["F7–O(l) 2.55", "F3–C(l) 2.62", "F2–O(l) 2.63"], "structure_Å": "Mo1 0.00 0.00 3.55; F2 -1.28 -0.68 4.68; F3 1.23 0.68 2.10; F4 1.38 -0.95 4.29; F5 -1.27 0.81 2.18; F6 0.25 1.49 4.59; F7 -0.27 -1.40 2.11; Mo(s) 1.50 0.78 0.00; Mo(s) -1.26 0.83 0.01; Mo(s) -0.37 -1.69 0.01; O(l) 2.07 -2.40 2.16; C(l) 3.82 1.11 1.93; O(l) -3.28 -1.24 3.06"}, "run_times": ["a search for a fragment's layers with the learned potential PET-MAD (104 atoms): 2,762 s on 16 vCPUs (AMD EPYC).", "anneals by molecular dynamics, and relaxations with a learned potential, and not DFT (88 atoms): 91 s on one shared H100.", "relaxations with a learned potential, and not DFT, 2 runs (88 to 95 atoms): 1 to 2 s each on one shared H100.", "rev-vdW-DF2 relaxation of a slab in our DFT code, 9 runs (88 to 95 atoms): 81 to 1,422 s each on 16 vCPUs (AMD EPYC, Intel Xeon).", "rev-vdW-DF2 single point on a slab in our DFT code, with a search for lower electronic states, 5 runs (88 to 95 atoms): 29 to 926 s each on 16 vCPUs (AMD EPYC, Intel Xeon).", "a search for a fragment's poses with the learned potential PET-MAD (71 atoms): 204 s on 16 vCPUs (AMD EPYC).", "a search for a fragment's poses among spectators with the learned potential PET-MAD (95 atoms): 573 s on 16 vCPUs (Intel Xeon).", "r²SCAN+rVV10 single point on a slab in our DFT code, with a search for lower electronic states, 2 runs (88 to 95 atoms): 245 to 1,014 s each on 16 vCPUs (AMD EPYC, Intel Xeon).", "optB88-vdW single point on a slab in our DFT code, with a search for lower electronic states, 2 runs (88 to 95 atoms): 154 to 487 s each on 16 vCPUs (Intel Xeon).", "RPBE single point on a slab in our DFT code, with a search for lower electronic states, 2 runs (88 to 95 atoms): 43 to 644 s each on 16 vCPUs (AMD EPYC, Intel Xeon).", "rev-vdW-DF2 force constants of an adsorbate by finite differences in our DFT code, 2 runs (95 atoms): 964 to 1,424 s each on 16 vCPUs (Intel Xeon)."]}